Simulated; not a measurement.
{"formula": "Zr10Sn3Bi3", "space_group": "P-62m", "property": "Mössbauer parameters", "of": {"nucleus": "119Sn"}, "method": {"name": "r²SCAN", "program": "dft", "known_error": "In our tests its isomer shifts missed 27 measured ones by 0.12 mm/s on average, and its splittings were typically a quarter off, and too large for tin(II)."}, "notes": ["The parameters are for atoms at rest. Velocities are for the γ ray of 23.87 keV. The splitting has the sign of eQVzz, for the excited level's tabulated quadrupole moment Q of −132 mb (Stone, IAEA, INDC(NDS)-0833, 2021).", "The isomer shift is against CaSnO₃ or SnO₂, from the density at the nucleus by a straight line that is fitted to the measured shifts of 27 sites. How well it ranks similar crystals hasn't been tested.", "Spin–orbit coupling is left out, which can move the gradients at and beside Sn and Bi. In our tests it moved some heavy elements' by next to nothing, and Bi's in Bi₂Se₃ by over half."], "values": {"sites": {"Sn": {"isomer_shift_mm_per_s": 1.66, "quadrupole_splitting_mm_per_s": -0.93, "Vzz_1e21_V_per_m2": 10.2, "asymmetry": 0.8, "Vzz_axis": "along c"}}}, "structure": {"cell": {"a": 8.596, "c": 5.822}, "sites": [["Zr", "3f", 0.2569, 0, 0], ["Zr", "3g", 0.7574, 0, 0.5], ["Zr", "4h", "1/3", "2/3", 0.245], ["Sn", "3f", 0.6162, 0, 0], ["Bi", "3g", 0.3941, 0, 0.5]], "relaxed_in": "r²SCAN", "starting_structure": "a calculated one from the Alexandria database"}, "ground_state": {"method": "r²SCAN", "program": "dft", "energy_above_hull_meV_per_atom": 8, "magnetic_order": "none"}, "notes_on_the_results": {"notes": ["By Löwdin's projections, Sn's valence shell holds 1.33 s and 3.20 p electrons, of which the p orbital along the axis of Vzz holds 1.01 electrons, and the two across it 1.09 each on average. These counts move charge from anions to cations, so they compare only between sites with like neighbours, and to about 0.03 electron. In our tests an imbalance of under 0.2 electron followed the gradient poorly. In a few test crystals an s electron was worth about +3.6 mm/s of shift, and a p electron −0.4."]}, "run_times": {"this_property": ["r²SCAN single point with electric field gradients (16 atoms, 704 k-points): 28 s on 16 vCPUs (AMD EPYC).", "r²SCAN single point with electric field gradients (16 atoms, 324 k-points): 60 s on 4 vCPUs (Intel Xeon).", "r²SCAN single point (16 atoms, 324 k-points): 89 s on 4 vCPUs (AMD EPYC).", "Together these used 17 vCPU-minutes."]}}